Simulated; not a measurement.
{"formula": "TiFeRuSi", "space_group": "F-43m", "property": "infrared spectrum", "method": {"name": "r²SCAN, from the harmonic vibrations at Γ and the Born charges", "program": "dft", "known_error": "In our tests of r²SCAN on 200 measured infrared and Raman lines of 41 crystals, half of the frequencies were within 1.6% and nine in ten within 7%, soft ones worst, but no intensity was compared with a measurement."}, "notes": ["By symmetry, the optical modes are 3T2, seen in both Raman and infrared spectra.", "Only a few kinds of bond are examined in naming a mode's motion, so it may also stretch others.", "The lines are at their harmonic, transverse frequencies. Stability away from Γ wasn't calculated. Intensities are areas, averaged over directions and for a mole of the formula as it's written. A relative one has the largest as 100. Only the main shares of the kinetic energy are given.", "The remaining notes are on the crystal's structure and ground state.", "r²SCAN puts the magnetic metals Cr, Fe and Co too low in energy beside many of their compounds, so one that has been made can seem unstable, most of all where that element is among its competing phases.", "In an intermetallic compound, boride, carbide or silicide of a transition metal, the gap in r²SCAN can be too wide as well as too narrow."], "values": {"infrared_active_lines": 3, "strongest_line_cm-1": 285, "its_intensity_km_per_mol": 5234, "total_intensity_km_per_mol": 6232, "highest_polar_longitudinal_frequency_cm-1": 407, "lines": [{"frequency_cm-1": 285, "symmetry": "T2", "relative_intensity": 100, "raman_active": true, "kinetic_energy": "Ti 45%, Fe 43%", "motion": "stretches Fe–Si"}, {"frequency_cm-1": 294, "symmetry": "T2", "relative_intensity": 10, "raman_active": true, "kinetic_energy": "Ru 54%, Fe 32%"}, {"frequency_cm-1": 323, "symmetry": "T2", "relative_intensity": 9, "raman_active": true, "kinetic_energy": "Si 76%, Ti 23%", "motion": "stretches Ru–Si and Fe–Si"}]}, "structure": {"cell": {"a": 5.821}, "sites": [["Ti", "4a", 0, 0, 0], ["Fe", "4c", 0.25, 0.25, 0.25], ["Ru", "4d", 0.75, 0.75, 0.75], ["Si", "4b", 0.5, 0.5, 0.5]], "relaxed_in": "r²SCAN", "starting_structure": "a calculated one from the Open Quantum Materials Database"}, "ground_state": {"method": "r²SCAN", "program": "dft", "energy_above_hull_meV_per_atom": 39, "magnetic_order": "none"}, "notes_on_the_results": {"notes": ["The Born charges, as means over directions and each element's atoms, are 5.86 for Ti, −4.93 for Fe, −5.35 for Ru and 4.42 for Si. A flat surface's strongest phonon polariton, at which the permittivity is −1, lies at 403 cm⁻¹."]}, "run_times": {"this_property": ["r²SCAN DFPT Γ-point phonons, permittivity and Born charges with their ground state (4 atoms, 9×9×9 k-mesh, further k-points of its own for the field's response): 31 s on 4 vCPUs (AMD EPYC)."]}}